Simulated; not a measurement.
{"film": "amorphous In–Ga–Zn oxide (In:Ga:Zn = 4:2:3)", "defect": "one added H", "method": "Plane-wave PAW DFT in VASP 6.6.1, with the potentials In_d, Ga_d_GW, Zn, O and H, at 450 eV, in a periodic amorphous cell of about 72 metal atoms, made self-consistent at the one k-point (¼, ¼, ¼). Each run begins with a rough one in PBEsol, which in a charged cell gives a BRMIX warning, as it starts from neutral atoms. Every run is a single point at a structure that r²SCAN relaxed in our DFT code, in a cell that a learned potential had quenched. A defect's structure is a minimum from a search about one site. It needn't be the lowest there, nor its charge the stable one. The cell has one defect for about 100 O, and a uniform background cancels any charge. Its O are matched to the perfect film's by the least movement, which also names any vacant site, and a distance from the defect is from the nearest of that site and its H. r²SCAN and LAK are meta-GGAs, and HSE06 is a screened hybrid. A shift is a core electron's binding energy, as XPS sees it, less its element's mean in the perfect cell. An initial-state shift has no hole, and is that of the depth of r²SCAN's 1s level, for the metals too. A shift with the hole comes from the cost in total energy of taking an electron from one atom's O 1s, In 3d, Ga 2p or Zn 2p shell and out of the cell, while the valence electrons relax, without spin, and the atoms and the other core electrons are held. That cost less the 1s level's depth is set against its mean over eight O, or two atoms of that metal, drawn at random from the perfect cell, and the difference is added to the initial-state shift. A defect's cell is aligned with the perfect one on the levels of the half of the atoms that lie furthest from the defect. The atoms described are any hydroxyl's O, the nearest metal to any H on metal and, where electrons are trapped, the nearby metal or pair of metals whose spheres gain most s electrons in r²SCAN. Beside an H, those must also match the metals that hold the electrons in our DFT code. If that leaves no O or no metal, the most changed one is added, which is that within 4 Å whose 1s level the defect moves most, up or down. In, Ga and Zn count as bonded to O within 2.65, 2.35 and 2.5 Å, and to H within 2.45, 2.2 and 2.25, and H to O within 1.3.", "film's_making": "The film is modelled by 6 cubic, periodic and stoichiometric cells of 168 atoms, with no surface and no hydrogen of their own. A learned potential cooled each from a melt, at 10 K/ps from 1,900 to 700 K, at no pressure. 2 more of this film's cells were dropped for beginning to crystallise. r²SCAN relaxed the cells to zero pressure, though a cube keeps a shear stress of about 1 GPa, and aged them: it put a vacancy (neutral, and +2) or a proton at each O, or a hydride beside each metal atom, relaxed, undid that and relaxed again, and kept any form that was over 0.04 eV lower with no O–O or metal–metal bond. A wider search can still find lower ones. A sputtered or ALD film isn't made so, and its structure may differ.", "known_errors": "An initial-state shift can have the wrong sign beside a defect: in our first 450 or so defects, r²SCAN's hole added 0.4 to 1.0 eV at a hydroxyl, and took 0.3 to 1.0 eV from a metal with trapped electrons, 0.2 ± 0.1 from a hydride's metal and 0.1 ± 0.2 from an O beside a vacancy. Beside a charged defect that was alone, with no free carriers, the shifts would be roughly 0.2 eV higher for each positive charge and lower for each negative one, which can be 100% of them, and that isn't added. The few drawn atoms leave the zero of the shifts with a hole unsure by about 0.04 eV, or 8% of a shift of 0.5 eV. In five defects' cells, a cutoff of 600 eV or four k-points moved r²SCAN's shifts by at most 0.01 eV, or 2% of their mean size. Between gases, such shifts were within about 5% of those of PySCF with all electrons, though each metal had only two or three gases. No larger cell was tried, and no second code has repeated a film.", "lab_check": "Against hydroxyls' measured O 1s shifts in eight crystalline hydroxides and oxyhydroxides, r²SCAN's were 14% (0.16 eV) off on average, mostly too small, which passes our bar of 25%. LAK's and HSE06's were 12% off. In amorphous InGaZnO₄, ZnGa₂O₄ and ZnAl₂O₄, seven separations of O 1s from a metal's line, less the same in that metal's own oxide, were 92% (0.23 eV) off in r²SCAN, which misses that bar, though the sources themselves scatter by 0.1 to 0.3 eV. The shifts of metal–metal bonds in GaSe and InSe had the right sign and were 33% too small, but are too few for a test. No shift at a vacancy or a hydride was checked.", "series": "XPS shifts: added H atoms in amorphous In–Ga–Zn oxide (In:Ga:Zn = 4:2:3)", "cell": {"name": "cell 3, site 147", "atoms_with_no_defect": "In32 Ga16 Zn24 O96", "side_Å": 13.0, "film's_density_g/cm³": 6.04}, "charge": "+1", "hydrogen_is": "a hydroxyl", "atoms_within_4_Å_of_the_defect_or_described_below,_by_their_numbers_in_this_cell,_xyz_in_Å": "H 168: 0.00 0.00 0.00; O 132: -0.77 -0.20 -0.57; O 130: 0.87 0.37 1.61; Zn 64: -0.62 -1.98 -1.19; Zn 53: -2.42 0.57 0.07; Zn 68: -0.09 -1.05 2.42; In 11: 0.40 2.35 1.38; O 95: 1.00 2.53 -0.67; O 83: 1.37 -2.23 -1.41; O 114: -1.77 2.00 1.39; O 147: 0.51 -2.74 1.58; O 99: 3.31 0.32 0.12; In 20: 2.81 1.72 -1.41; In 9: 2.88 0.46 2.10; In 23: 2.35 -2.74 0.40; O 133: -1.80 -0.41 3.21; Zn 60: 2.40 -1.10 -2.72; O 117: -3.63 -0.84 0.73; O 122: -1.65 -3.43 -0.37; O 73: -3.35 0.87 -1.72", "about_this_form": ["The film doesn't go back once this defect is undone, so its changes include a lasting rearrangement."], "atoms": [{"line": "O 1s of atom 132", "is": "a hydroxyl's O", "neighbours_(and_how_many_O_each_metal_has)": "Zn at 1.89 Å (4 O), Zn at 1.93 Å (4 O); H at 0.977 Å", "from_the_defect_Å": 0.98, "in_the_perfect_film": "Zn at 1.86 Å (4 O), Zn at 1.94 Å (4 O), In at 2.06 Å (4 O)", "moved_from_there_Å": 0.26, "initial-state_shift_in_r²SCAN_eV": 0.21, "of_which_the_change_from_the_perfect_film_eV": 0.53, "shift_with_the_hole_eV": {"r²SCAN": 0.96, "LAK": 1.07, "HSE06": 0.93}}, {"line": "Zn 2p of atom 53", "is": "the most changed metal within 4 Å", "neighbours": "O at 1.93, 1.97, 2.05 and 2.05 Å; nearest metal Ga at 3.16 Å", "from_the_defect_Å": 2.48, "in_the_perfect_film": "O at 1.91, 1.94, 1.97 and 2.00 Å; nearest metal In at 2.89 Å", "moved_from_there_Å": 0.37, "initial-state_shift_in_r²SCAN_eV": 0.05, "of_which_the_change_from_the_perfect_film_eV": 0.26, "shift_with_the_hole_eV": {"r²SCAN": 0.19, "LAK": 0.22, "HSE06": 0.25}}], "other_atoms_within_4_Å": {"columns": "the atom (and its neighbours), its distance from the defect in Å, its initial-state shift in r²SCAN, and the change in that from the perfect film, in eV", "rows": ["O 130 (In2Zn) 1.86 -0.30 -0.10", "Zn 64 (4 O) 2.40 0.06 0.03", "Zn 68 (4 O) 2.64 -0.37 -0.12", "In 11 (6 O, was 4 O) 2.76 0.00 0.01", "O 95 (In2Ga) 2.80 -0.10 -0.61", "O 83 (In2Zn2) 2.97 0.28 -0.08", "O 114 (InGaZn2, was InGaZn) 3.01 0.52 0.42", "O 147 (InGaZn) 3.20 -0.06 -0.14", "O 99 (In3) 3.33 -0.30 -0.16", "In 20 (5 O) 3.58 0.10 -0.18", "In 9 (5 O) 3.60 -0.31 0.15", "In 23 (5 O) 3.63 0.23 0.01", "O 133 (InZn3) 3.71 -0.07 -0.06", "Zn 60 (4 O) 3.79 0.19 -0.12", "O 117 (Zn4) 3.80 0.10 -0.09", "O 122 (InGaZn2) 3.82 0.06 -0.10", "O 73 (InZn3) 3.87 0.23 -0.03"]}, "initial-state_shifts_in_r²SCAN_of_the_cell's_95_O_other_than_a_hydroxyl's": {"mean_change_from_the_perfect_film_of_the_10_within_4_Å_eV": -0.1, "greatest_eV": {"here": 0.97, "at_the_same_sites_in_the_perfect_film": 1.06}, "number_over_+0.8_eV": {"here": 1, "at_the_same_sites_in_the_perfect_film": 2}}, "rough_addition_to_the_shifts_beside_the_defect_if_it_were_alone,_with_no_background_or_free_carriers,_as_a_point_charge_in_the_film's_calculated_static_permittivity_eV": 0.2, "mean_seconds_for_one_hole_on_16_vCPUs,_with_the_last_two_starting_from_r²SCAN's_orbitals": {"the start in PBEsol": 287, "r²SCAN": 458, "LAK": 544, "HSE06": 2930}, "run_times": ["r²SCAN ground state, with core levels and field gradients, in VASP, 2 runs (168 to 169 atoms): 492 to 706 s each on 16 vCPUs (AMD EPYC, Intel Xeon).", "single points with a core hole in r²SCAN, then LAK, then HSE06, in VASP, 2 runs (169 atoms): 4,024 to 4,415 s each on 16 vCPUs (AMD EPYC).", "LAK ground state, with core levels and field gradients, in VASP (169 atoms): 919 s on 16 vCPUs (Intel Xeon).", "HSE06 ground state, with core levels and field gradients, in VASP (169 atoms): 3,923 s on 16 vCPUs (AMD EPYC)."]}